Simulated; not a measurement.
{"formula": "C11H16O2", "space_group": "P2_1", "property": "effective masses", "method": {"name": "r²SCAN+rVV10 without spin–orbit coupling or phonons, as the bare bands' conductivity masses, averaged over each edge's carriers at 300 K", "program": "The DFT code and BoltzTraP2 26.3.1"}, "notes": ["A carrier's mass is the harmonic mean over directions.", "The distance to the next band is the least at one k-point, among the states within 0.1 eV of the edge.", "A density-of-states mass gives the effective density of states at 300 K, and can lie under the conductivity mass where a band isn't parabolic.", "Values are capped at 50 mₑ. A heavier mass is only rough, and the interpolation's noise can make it far too light.", "Coordinates of k are in the reciprocal axes of the conventional cell.", "The remaining notes are on the crystal's structure and ground state.", "In a crystal of molecules, the gap in r²SCAN+rVV10 was typically 35 to 45% narrower than by G₀W₀ in our tests."], "structure": {"cell": {"a": 6.082, "b": 6.874, "c": 11.424, "beta": 101.07}, "sites": [["C", "2a", 0.0001, 0, 0.3219], ["C", "2a", 0.0627, 0.7921, 0.293], ["C", "2a", 0.0909, 0.6154, 0.7907], ["C", "2a", 0.1144, 0.122, 0.8976], ["C", "2a", 0.1284, 0.1835, 0.7829], ["C", "2a", 0.1983, 0.1033, 0.4022], ["C", "2a", 0.2918, 0.0227, 0.9677], ["C", "2a", 0.3227, 0.1432, 0.7391], ["C", "2a", 0.404, 0.1257, 0.3473], ["C", "2a", 0.4849, 0.9842, 0.9238], ["C", "2a", 0.4993, 0.0445, 0.8092], ["H", "2a", 0.0365, 0.6523, 0.0678], ["H", "2a", 0.0227, 0.1118, 0.1459], ["H", "2a", 0.0191, 0.2709, 0.4846], ["H", "2a", 0.1331, 0.4894, 0.6259], ["H", "2a", 0.1405, 0.5533, 0.3945], ["H", "2a", 0.1152, 0.7669, 0.7683], ["H", "2a", 0.2522, 0.5582, 0.8359], ["H", "2a", 0.2004, 0.7999, 0.2435], ["H", "2a", 0.2447, 0.0184, 0.4846], ["H", "2a", 0.28, -0.0252, 0.0568], ["H", "2a", 0.335, 0.1893, 0.6497], ["H", "2a", 0.365, 0.1939, 0.2595], ["H", "2a", 0.3517, 0.5122, 0.2261], ["H", "2a", 0.3777, 0.4055, 0.0223], ["H", "2a", 0.4788, -0.0162, 0.3377], ["H", "2a", 0.5288, 0.2143, 0.4051], ["O", "2a", 0.1405, 0.6948, 0.4047], ["O", "2a", 0.1292, 0.293, 0.4336]], "relaxed_in": "r²SCAN+rVV10", "starting_structure": "a measured one from the Crystallography Open Database"}, "values": {"electron_mass_mₑ": 6.2, "electron_masses_by_direction_mₑ": {"along b": 2.5, "at 4° from the normal to the ab plane": 20, "at 4° from a": 34}, "electron_density_of_states_mass_mₑ": 7.8, "effective_density_of_conduction_states_at_300_K_per_cm3": 5.5e+20, "conduction_bottom_at": "near k = (0.22, 0, 0.11)", "distance_to_the_next_conduction_band_eV": 0.15, "hole_mass_mₑ": 19, "hole_masses_by_direction_mₑ": {"along b": 12, "at 23° from the normal to the bc plane": 17, "at 3° from [10−1]": "over 50"}, "hole_density_of_states_mass_mₑ": 15, "effective_density_of_valence_states_at_300_K_per_cm3": 1.5e+21, "valence_top_at": "near k = (0.33, 0, 0.33)", "distance_to_the_next_valence_band_eV": 0.0}, "ground_state": {"method": "r²SCAN+rVV10", "program": "dft", "energy_above_hull_meV_per_atom": 122, "magnetic_order": "none"}, "notes_on_the_results": {"notes": ["Holes, whose edge lies at a point near k = (0.33, 0, 0.33): 12.1 mₑ along b, 17.0 at 23° from the normal to the bc plane and 50 at 3° from [10−1], with a harmonic mean of 18.6. Their density-of-states mass, with all bands and valleys, is 15.1 mₑ. At the edge's own wavevector, the next band lies 0.24 eV lower. Among the states within 0.1 eV of the edge, that vertical distance falls to zero.", "The remaining notes are on the crystal's structure and ground state.", "Its volume ends 10% smaller than in the measured structure from which it began. The calculation leaves out thermal and zero-point expansion."], "on_the_method": {"known_error": "We have no test on crystals of molecules or on bands as narrow as its electrons' and holes', whose masses depend strongly on the functional, and whose real carriers often hop as small polarons."}}, "run_times": {"this_property": ["r²SCAN+rVV10 single point with band energies, 6 runs (58 atoms, 24 k-points): from 10 s (bands at 2 k-points) to 70 s (bands at 320 k-points) on 16 vCPUs, summing to 4.0 min.", "BoltzTraP2, band interpolation and Boltzmann transport (58 atoms, 10 bands, 355 irreducible k-points): 6 s on 4 vCPUs (AMD EPYC).", "Together these used 64 vCPU-minutes."]}}